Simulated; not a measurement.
{"material": "amorphous Hf₅₉La₄₁ oxynitride with 29% N", "family": "amorphous high-κ oxides", "design": {"base": "Hf", "second": "La", "second_percent": 41, "third": null, "third_percent": 0, "fourth": null, "fourth_percent": 0, "nitrogen": 29}, "nominal_atomic_percent": {"Hf": 22.98, "La": 15.97, "N": 17.71, "O": 43.35}, "method": "One cell of this glass, which learned potentials quenched from the melt and DFT then relaxed. One cell's values scatter about the glass's. Springs kept the hot anions from pairing. So fast a quench leaves more disorder than a real glass has, and the composition may really crystallise or unmix. VASP then calculated the cells in r²SCAN+rVV10 at one k-point, without spin. A cell counts as relaxed if no force is over 0.15 eV/Å. A learned potential proposes how the ions follow a strain or a field, and directions in which it slides are pinned. That can leave one cell's modulus a fifth too high. The moduli are Voigt's averages, an upper bound. Neighbours are counted within 1.32 times the cation's usual distance to its three nearest anions, and their means are over the cations. The mean bond length averages each kind of bond's median. The formation energy is from the elements' crystals and molecules, whose runs had their own cutoff and k-meshes, with no correction. The electrons' responses are plain r²SCAN's. The spectrum is of independent electrons on a finer mesh, with the empty bands raised by HSE06's shift. Tauc's line is fitted where α is 30,000 to 200,000 per cm, and no gap is given where it ends well below the cells' lowest transitions. The index is at 633 nm, from ε∞ in a finite field, with that spectrum's dispersion.", "check_against_measurements": {"summary": "Against measurements on dense films and bulk glasses of oxides and oxynitrides, this method's mean error, and its root-mean-square error in a change, were: density 1% low and 5% (45 cases); Young's modulus 18% low and 21% (29 cases); index 1% high and 3% (34 cases); dielectric constant κ 3% low and 37% (76 cases); Tauc gap 13% low and 23% (31 cases, and 1 with no value). Over amorphous materials of all sorts, they were 1% high and 2% for 50 bond lengths, and 1% high and 13% for 53 coordination numbers. No formation energy or thermal conductivity was compared.", "properties": {"density": {"bar": "met", "least_change_taken_as_resolved": "12%"}, "Young's modulus": {"bar": "missed, with an error in a change of 21% (23% among films), against a bar of 11% and 64% for predicting no change", "least_change_taken_as_resolved": "26%"}, "refractive index": {"bar": "missed, with an error in a change of 4.1% among films, against a bar of 3.5% and 19% for predicting no change", "least_change_taken_as_resolved": "7%"}, "dielectric constant κ": {"bar": "missed, with an error in a change of 37% (45% among films), against a bar of 15% and 90% for predicting no change", "least_change_taken_as_resolved": "57%"}, "Tauc gap": {"bar": "missed, with an error in a change of 23%, against a bar of 9% and 39% for predicting no change", "least_change_taken_as_resolved": "26%"}, "mean bond length": {"bar": "missed, with an error in a change of 2.7% among films, against a bar of 2% and 22% for predicting no change", "least_change_taken_as_resolved": "4%"}, "mean coordination number": {"bar": "missed, with an error in a change of 13% (15% among films), against a bar of 10% and 69% for predicting no change", "least_change_taken_as_resolved": "17%"}}}, "known_limit": "In the comparison with measurements, five of nine films with much La or Zr had a calculated κ of 1.6 to 1.8 times the measured one, though two of LaLuO₃ had a third too little. So a rise in κ that comes from adding either may not be real.", "atoms_in_the_cell": {"Hf": 24, "La": 16, "N": 18, "O": 45}, "density_g_per_cm3": 8.263, "youngs_modulus_gpa": 123.667, "mean_coordination": 6.15, "mean_bond_length_angstrom": 2.283, "formation_energy_ev_per_atom": -3.141, "bulk_modulus_gpa": 120.241, "shear_modulus_gpa": 46.541, "failures": [], "structure_from_the_learned_potential": {"cubic_cell_side_angstrom": 11.456, "positions_angstrom": {"Hf": [[8.719, 2.936, 10.416], [1.649, 2.866, 6.099], [11.306, 9.074, 3.628], [6.333, 8.174, 3.772], [0.485, 6.104, 6.24], [3.686, 7.88, 10.205], [6.151, 7.667, 0.888], [3.821, 6.491, 7.261], [6.438, 1.675, 0.976], [2.253, 4.33, 8.996], [0.968, 9.577, 10.949], [3.986, 4.808, 0.276], [11.193, 6.17, 9.501], [9.46, 6.397, 4.102], [10.694, 0.373, 5.478], [5.666, 3.049, 9.136], [6.846, 6.336, 6.333], [5.543, 9.188, 6.646], [8.455, 0.304, 7.84], [4.958, 3.781, 6.149], [4.736, 0.751, 7.116], [2.485, 0.15, 5.098], [11.367, 0.998, 8.589], [0.235, 3.635, 11.364]], "La": [[3.815, 10.083, 1.768], [11.382, 0.644, 1.48], [6.683, 4.168, 3.089], [1.664, 9.32, 7.227], [8.884, 3.61, 6.863], [3.216, 6.459, 3.971], [5.984, 10.901, 10.076], [8.983, 5.66, 0.945], [11.001, 3.445, 3.661], [7.128, 6.461, 9.332], [8.949, 9.649, 0.186], [0.94, 6.704, 1.299], [9.337, 8.631, 6.806], [7.846, 11.431, 3.657], [2.782, 1.202, 10.713], [3.541, 2.438, 2.856]], "N": [[5.531, 5.298, 7.565], [1.229, 5.309, 10.625], [9.929, 4.749, 10.34], [7.109, 8.144, 7.484], [10.276, 10.943, 7.379], [5.024, 6.414, 11.092], [9.398, 1.899, 8.669], [0.147, 11.243, 10.187], [4.768, 0.584, 0.557], [1.359, 0.934, 6.971], [7.869, 7.587, 11.304], [3.058, 4.242, 7.058], [2.22, 7.176, 6.16], [6.011, 2.402, 7.247], [5.157, 7.365, 5.467], [3.74, 10.5, 6.341], [0.833, 10.468, 4.786], [3.841, 3.571, 10.086]], "O": [[10.962, 2.512, 5.95], [3.734, 1.956, 5.696], [6.339, 10.997, 7.524], [8.207, 10.59, 9.584], [11.206, 4.644, 1.576], [10.239, 5.078, 5.381], [6.911, 6.479, 2.419], [2.925, 6.342, 9.045], [7.961, 7.403, 4.848], [10.202, 1.136, 3.515], [7.871, 0.248, 1.1], [1.585, 2.009, 4.236], [3.509, 0.196, 3.395], [1.511, 7.976, 3.177], [1.565, 2.416, 1.004], [4.496, 4.24, 4.181], [7.795, 3.461, 0.775], [6.986, 4.46, 5.406], [10.273, 2.182, 0.095], [2.815, 5.274, 1.837], [8.575, 0.967, 5.861], [7.347, 4.116, 9.367], [1.935, 10.905, 0.751], [4.411, 8.274, 8.235], [6.372, 1.795, 3.017], [4.674, 7.95, 2.62], [6.816, 1.787, 10.297], [6.408, 9.854, 4.857], [2.481, 8.217, 0.329], [8.561, 5.881, 7.41], [2.3, 9.36, 9.481], [0.424, 4.925, 7.904], [11.163, 7.87, 10.768], [10.196, 7.279, 2.494], [11.232, 7.494, 7.816], [10.991, 9.79, 1.657], [7.029, 9.237, 2.149], [5.047, 9.104, 11.22], [10.86, 7.595, 5.108], [1.056, 2.651, 9.528], [4.426, 0.98, 9.024], [9.641, 10.039, 4.594], [8.99, 4.699, 3.144], [1.286, 4.675, 4.914], [5.096, 3.536, 1.292]]}}, "structure_relaxed_by_dft": {"cubic_cell_side_angstrom": 11.454, "positions_angstrom": {"Hf": [[8.72, 2.924, 10.418], [1.645, 2.89, 6.077], [11.306, 9.076, 3.618], [6.342, 8.193, 3.787], [0.461, 6.127, 6.249], [3.685, 7.891, 10.195], [6.135, 7.652, 0.907], [3.814, 6.487, 7.279], [6.441, 1.68, 0.972], [2.263, 4.32, 8.981], [0.954, 9.569, 10.997], [3.95, 4.806, 0.267], [11.188, 6.15, 9.488], [9.452, 6.405, 4.091], [10.707, 0.389, 5.492], [5.667, 3.052, 9.121], [6.854, 6.324, 6.336], [5.527, 9.183, 6.653], [8.448, 0.289, 7.849], [4.975, 3.768, 6.134], [4.774, 0.75, 7.096], [2.484, 0.153, 5.099], [11.365, 1.013, 8.589], [0.241, 3.618, 11.357]], "La": [[3.823, 10.08, 1.772], [11.388, 0.648, 1.506], [6.67, 4.176, 3.071], [1.634, 9.343, 7.266], [8.874, 3.599, 6.868], [3.206, 6.48, 3.978], [5.972, 10.887, 10.065], [8.989, 5.669, 0.939], [10.985, 3.46, 3.672], [7.124, 6.453, 9.336], [8.911, 9.644, 0.247], [0.935, 6.701, 1.298], [9.321, 8.633, 6.789], [7.851, 11.453, 3.679], [2.767, 1.172, 10.684], [3.524, 2.444, 2.836]], "N": [[5.53, 5.288, 7.572], [1.237, 5.294, 10.615], [9.935, 4.718, 10.339], [7.116, 8.137, 7.496], [10.256, 10.921, 7.378], [5.033, 6.393, 11.101], [9.399, 1.901, 8.656], [0.227, 11.245, 10.159], [4.765, 0.571, 0.536], [1.273, 0.919, 6.913], [7.851, 7.582, 11.307], [3.076, 4.256, 7.052], [2.21, 7.183, 6.181], [6.052, 2.393, 7.222], [5.169, 7.371, 5.486], [3.738, 10.508, 6.363], [0.827, 10.473, 4.765], [3.842, 3.553, 10.074]], "O": [[10.938, 2.529, 5.926], [3.696, 1.967, 5.736], [6.359, 10.985, 7.529], [8.204, 10.596, 9.618], [11.213, 4.631, 1.57], [10.234, 5.097, 5.377], [6.93, 6.492, 2.441], [2.941, 6.329, 9.076], [7.959, 7.409, 4.85], [10.206, 1.157, 3.515], [7.881, 0.26, 1.126], [1.587, 2.018, 4.215], [3.518, 0.202, 3.399], [1.509, 7.968, 3.173], [1.584, 2.416, 0.99], [4.492, 4.23, 4.177], [7.782, 3.46, 0.772], [6.985, 4.461, 5.4], [10.278, 2.159, 0.08], [2.813, 5.275, 1.859], [8.57, 0.959, 5.873], [7.367, 4.101, 9.337], [1.942, 10.903, 0.769], [4.417, 8.276, 8.245], [6.361, 1.81, 3.013], [4.681, 7.951, 2.634], [6.818, 1.784, 10.291], [6.418, 9.868, 4.879], [2.474, 8.211, 0.323], [8.582, 5.904, 7.403], [2.304, 9.356, 9.501], [0.428, 4.915, 7.899], [11.157, 7.831, 10.78], [10.187, 7.282, 2.477], [11.225, 7.495, 7.81], [11.039, 9.772, 1.608], [7.015, 9.258, 2.149], [5.055, 9.088, 11.222], [10.855, 7.598, 5.092], [1.059, 2.65, 9.507], [4.423, 0.996, 8.995], [9.646, 10.034, 4.553], [8.981, 4.699, 3.144], [1.278, 4.676, 4.928], [5.077, 3.526, 1.265]]}}, "run_times": ["melt and quench on the learned potential PET-MAD-S 1.6 (with VASP's single points, to correct its pressure), 6 runs (100 to 103 atoms): 8,427 to 10,723 s each on 4 vCPUs (AMD EPYC, Intel Xeon).", "r²SCAN+rVV10 relaxation in VASP, 6 runs (100 to 103 atoms): 544 to 3,971 s each on 16 vCPUs (AMD EPYC, Intel Xeon).", "r²SCAN response to a field in VASP, 4 runs (100 to 103 atoms): 3,270 to 4,370 s each on 16 vCPUs (AMD EPYC).", "r²SCAN+rVV10 force constants in VASP, 4 runs (100 to 103 atoms): 1,036 to 1,336 s each on 16 vCPUs (AMD EPYC, Intel Xeon).", "r²SCAN+rVV10 elastic constants in VASP, 6 runs (100 to 103 atoms): 2,015 to 4,732 s each on 16 vCPUs (AMD EPYC, Intel Xeon).", "HSE06 levels in VASP, 4 runs (100 to 103 atoms): 394 to 566 s each on 16 vCPUs (AMD EPYC, Intel Xeon).", "r²SCAN optical spectrum in VASP, 4 runs (100 to 103 atoms): 792 to 1,797 s each on 16 vCPUs (AMD EPYC, Intel Xeon)."]}